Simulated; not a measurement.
{"formula": "C7H7NO6Sr", "space_group": "P-1", "property": "doping limits", "method": {"name": "r²SCAN+rVV10 supercells of the charged native defects, at one k-point, corrected for their size, and set against HSE06's band edges", "program": "VASP 6.6.1, with our DFT code for the band edges and the permittivity, and pydefect 0.10.1 for the correction", "known_error": "Where two crystals' limits differed by 0.75 eV or more, the one with the lower value had reached the higher measured carrier density in 26 of 26 p-type pairs, mostly against three oxides, and 36 of 47 n-type ones, and in wide gaps the limits can be too hopeful by 0.7 eV or more."}, "notes": ["A limit is the Fermi level at which the first of these native defects costs nothing, and says nothing of whether a dopant dissolves or is shallow.", "The remaining notes are on the crystal's structure and ground state.", "The gap in r²SCAN+rVV10 is typically 20 to 30% too narrow, by our tests."], "caution": "Some of these results are doubtful; see the notes after them.", "structure": {"cell": {"a": 7.656, "b": 7.966, "c": 8.036, "alpha": 88.43, "beta": 71.37, "gamma": 72.68}, "sites": [["Sr", "2i", 0.1929, 0.151, 0.369], ["C", "2i", 0.1304, 0.872, 0.1738], ["C", "2i", 0.1762, 0.6948, 0.0844], ["C", "2i", 0.1825, 0.6757, 0.9114], ["C", "2i", 0.2108, 0.4854, 0.6554], ["C", "2i", 0.211, 0.5436, 0.1752], ["C", "2i", 0.2239, 0.5077, 0.8353], ["C", "2i", 0.2608, 0.3639, 0.9358], ["O", "2i", 0.0275, 0.9023, 0.3335], ["O", "2i", 0.1325, 0.6229, 0.5915], ["O", "2i", 0.201, 0.9846, 0.0864], ["O", "2i", 0.2743, 0.3331, 0.5788], ["O", "2i", 0.3518, 0.8509, 0.4703], ["O", "2i", 0.4445, 0.9351, 0.7574], ["N", "2i", 0.2533, 0.3809, 0.1033], ["H", "2i", 0.1478, 0.7902, 0.8385], ["H", "2i", 0.2021, 0.5553, 0.3124], ["H", "2i", 0.2924, 0.2313, 0.8803], ["H", "2i", 0.2794, 0.7664, 0.5071], ["H", "2i", 0.3558, 0.9411, 0.8785], ["H", "2i", 0.3782, 0.9192, 0.6766], ["H", "2i", 0.4899, 0.7836, 0.4284]], "relaxed_in": "r²SCAN+rVV10", "starting_structure": "a measured one from the Crystallography Open Database"}, "values": {"host_band_gap_eV": 4.77, "p_type_limit_above_valence_band_eV": 2.72, "n_type_limit_below_conduction_band_eV": null, "growth_for_these_limits": "the one that needs the least gas", "are_only_lower_bounds": true}, "ground_state": {"method": "r²SCAN+rVV10", "program": "our DFT code", "energy_above_hull_meV_per_atom": 145, "magnetic_order": "none"}, "notes_on_the_results": {"notes": ["The limits are from vacancies of Sr, C, O, N and H; the vacancies of whole C₇NH₃O₄ and H₂O groups; interstitial Sr, C, O, N and H; the antisites Sr on C, Sr on O, Sr on N, Sr on H, C on Sr, C on O, C on N, C on H, O on Sr, O on C, O on N, O on H, N on Sr, N on C, N on O, N on H, H on Sr, H on C, H on O and H on N. Of the sites of C, O and H, only three each were calculated. Net charges are in brackets, with any spin. The elements' usual charges are no guide here, so each is taken with its electrons paired at growing charges of both signs, up to one that is too great for it, and beyond 4 only as far as its ions' full charges lead. One that involves only Sr keeps its usual charge, though. Unpaired electrons are tried where one of those states has a level for them. A listed state needn't be the defect's stable one anywhere in the gap, and at a high charge may include carriers that the host traps beside it. A defect that rebuilds its bonds in a way that wasn't calculated may cost less, which would make a limit too hopeful. No group was calculated as an interstitial. The supercell has 88 atoms, and its images lie 9.2 Å apart. There, at one mean-value k-point, away from Γ, VASP relaxed 529 defect structures with PBEsol, and then, with r²SCAN+rVV10, each defect's best at each charge that it held. A relaxation stops, often at its first step in the second functional, once it is predicted to gain under 4 meV more in the first or 8 meV in the second, and that gain is counted. One that runs out of steps may have up to 50 meV left. The size correction (after Kumagai and Oba) uses a static permittivity of 3.7 to 5.4 by axis.", "Aligned by the mean electrostatic potential, HSE06's valence-band top lies 0.67 eV below r²SCAN+rVV10's, and its conduction-band bottom 0.45 eV above r²SCAN+rVV10's, whose gap is 3.65 eV with the supercell's settings. The chemical potentials are bounded by the crystal's competing phases, calculated in our DFT code with r²SCAN+rVV10 at 0 K, and by H₂, N₂ and O₂ at 1000 K and 1 bar, with free energies from CODATA and the NIST-JANAF tables. Any lower form of its own formula is ignored. These energies put the crystal 145 meV per atom above its competing phases of other formulas, so it is taken as level with them, which narrows the chemical potentials' range or fixes them. No growth is in equilibrium with so unstable a crystal. Its own atoms' chemical potentials are on average 0.14 eV higher than those that are used, and one element's may be many times that, which could shift a limit either way.", "p-type limit: 2.72 eV, counted from the valence-band top into the gap. With the Fermi level there, the C₇NH₃O₄ vacancy (2+) costs nothing. This is with chemical potentials, counted from the elements at 0 K, of −5.39 eV for Sr, 0.00 eV for C, −2.39 eV for O, −0.46 eV for N and −0.41 eV for H, in equilibrium with elemental C, solid H₂O from the Materials Project, solid SrCO₃ from the Materials Project, solid (NH₄)₂CO₃·H₂O from OQMD and solid (NH₄)₄(CO₃)(HCO₃)₂·H₂O from the Materials Project. By these energies the crystal can't form from H₂, N₂ and O₂ at 1000 K and 1 bar (−0.71 eV for H, −1.03 eV for N and −1.10 eV for O), so the growth that needs the least of those gases is taken, whether or not it is the best. For p-type doping it is usually the worst. The limit depends on how stable solid (NH₄)₂CO₃·H₂O really is, for which only a predicted structure was used.", "In that growth, with the Fermi level at the valence-band top, the formation energies, in the order in which the donors would pin it, are −5.44 eV for the C₇NH₃O₄ vacancy (2+), −2.45 eV for interstitial H (+), −1.70 eV for N on C (+), −1.30 eV for H on O (+), −2.50 eV for interstitial Sr (2+), −1.79 eV for C on N (2+, spin 1/2), −0.74 eV for O on N (+), −0.92 eV for interstitial C (2+), −0.32 eV for the H vacancy (+), −0.33 eV for C on H (2+, spin 1/2), −0.03 eV for Sr on H (+), 0.19 eV for C on Sr (3+, spin 1/2), 0.53 eV for Sr on N (2+, spin 1/2), 0.56 eV for C on H (+), 0.74 eV for H on C (+), 0.77 eV for interstitial Sr (+, spin 1/2), 1.67 eV for Sr on O (2+), 0.84 eV for Sr on N (+), 0.92 eV for the N vacancy (+), 2.50 eV for N on H (2+), 2.52 eV for C on O (2+), 2.56 eV for H on N (2+), 1.47 eV for interstitial C (+, spin 1/2), 1.48 eV for O on H (+), 1.54 eV for interstitial O (+, spin 1/2), 3.19 eV for interstitial O (2+), 2.17 eV for interstitial N (+), 2.29 eV for N on H (+, spin 1/2), 3.63 eV for C on O (+, spin 1/2) and 4.30 eV for Sr on O (+, spin 1/2). Where a defect costs more at a greater charge, by these energies it never takes that charge with the Fermi level in the gap. For the C vacancy (2+), the O vacancy (2+), a lower form of interstitial Sr (2+), a lower form of interstitial C (2+), interstitial C (4+), a lower form of interstitial N (+), interstitial N (3+), Sr on C (2+), a lower form of Sr on O (2+), Sr on O (4+), Sr on O (3+), Sr on N (3+), a lower form of Sr on N (2+, spin 1/2), Sr on H (3+), Sr on H (2+), C on Sr (2+), a lower form of C on O (2+), C on O (4+), C on N (+), C on H (3+), O on Sr (2+), O on C (2+), O on H (3+), N on Sr (+), N on Sr (3+), N on O (+), a lower form of N on H (2+), N on H (3+), H on Sr (+), a lower form of H on C (+), H on C (3+), a lower form of H on N (2+) and H on N (+) there is only a rough estimate from PBEsol, by which each would pin the Fermi level later. Around the C₇NH₃O₄ vacancy (2+), one H atom nearby moves 1.0 Å.", "n-type limit: not settled, since the atoms didn't settle around one form of O on H (−) and one form of H on C (−), which might pin first. The structures that did settle put it at 0.58 eV or more, counted from the conduction-band bottom into the gap. With the Fermi level at that value, O on H (−) costs nothing. This is with chemical potentials, counted from the elements at 0 K, of −4.93 eV for Sr, 0.00 eV for C, −2.54 eV for O, −0.54 eV for N and −0.33 eV for H, in equilibrium with elemental C, solid H₂O from the Materials Project, solid SrCO₃ from the Materials Project, solid (NH₄)₂CO₃·H₂O from OQMD and solid Sr(OH)₂·8H₂O from the Materials Project. By these energies the crystal can't form from H₂, N₂ and O₂ at 1000 K and 1 bar (−0.71 eV for H, −1.03 eV for N and −1.10 eV for O), so the growth that needs the least of those gases is taken, whether or not it is the best. For p-type doping it is usually the worst. The limit depends on how stable solid (NH₄)₂CO₃·H₂O really is, for which only a predicted structure was used.", "In that growth, with the Fermi level at the conduction-band bottom, the formation energies, in the order in which the acceptors would pin it, are −0.58 eV for O on H (−), −0.51 eV for the N vacancy (−), −0.12 eV for H on C (−), 0.20 eV for the C vacancy (2−), 0.28 eV for N on O (−), 0.31 eV for interstitial H (−), 0.41 eV for N on C (−), 0.90 eV for the C vacancy (−, spin 1/2), 0.92 eV for C on N (−), 0.99 eV for H on Sr (−), 1.42 eV for the H vacancy (−), 3.26 eV for H on N (2−), 4.99 eV for O on Sr (3−, spin 1/2), 3.61 eV for interstitial C (2−), 5.92 eV for C on H (3−), 2.04 eV for interstitial N (−), 2.23 eV for H on O (−), 4.74 eV for C on H (2−, spin 1/2), 5.02 eV for O on C (2−), 5.12 eV for C on O (2−), 2.59 eV for H on N (−, spin 1/2), 3.45 eV for interstitial C (−, spin 1/2), 3.50 eV for C on O (−, spin 1/2), 3.74 eV for C on H (−), 3.95 eV for Sr on N (−), 4.05 eV for Sr on H (−) and 5.75 eV for O on C (−, spin 1/2). Where a defect costs more at a greater charge, by these energies it never takes that charge with the Fermi level in the gap. For the Sr vacancy (2−), a lower form of the H vacancy (−), a lower form of interstitial C (2−), interstitial O (2−), a lower form of interstitial N (−), Sr on C (2−), C on Sr (2−), C on Sr (4−), a lower form of C on O (2−), O on Sr (2−), O on N (−), N on Sr (−), N on Sr (3−), N on H (2−) and a lower form of H on O (−) there is only a rough estimate from PBEsol, by which each would pin the Fermi level later. O on H (−) has 1 C at 1.26 Å, where H had 1 C at 1.09 Å, and lies 0.8 Å off the site.", "HSE06 often falls short in a gap this wide. DD-RSH-CAM, a hybrid whose exact exchange follows the crystal's screening in r²SCAN, puts the band edges 6.7 eV apart, by our DFT code and without spin–orbit coupling. In oxides that is often 0.5 eV or more too wide. With its edges in place of HSE06's, the same defects would give a p-type limit of 3.81 eV. In our tests on four oxides and nitrides, published n-type limits lay within about 0.2 eV of DD-RSH-CAM's, and three p-type ones between the two hybrids'.", "The C vacancy (4+), the C vacancy (3+), the O vacancy (4+), the O vacancy (3+), the N vacancy (3+), the N vacancy (2+), the H vacancy (3+), the H vacancy (2+), the C₇NH₃O₄ vacancy (4+), the C₇NH₃O₄ vacancy (3+), the H₂O vacancy (2+), the H₂O vacancy (+), interstitial O (4+), interstitial O (3+), interstitial H (3+), interstitial H (2+), Sr on C (4+), Sr on C (3+), Sr on N (5+), C on Sr (4+), C on O (6+), C on O (5+), C on N (3+), O on Sr (4+), O on C (4+), O on C (3+), O on N (3+), O on N (2+), N on C (3+), N on C (2+), N on O (3+), N on O (2+), N on H (4+), H on Sr (3+), H on Sr (2+), H on O (3+), H on O (2+), H on N (4+) and H on N (3+) are left out, since each doesn't hold that charge here, and takes electrons from the valence band or from distant atoms. The C vacancy (4−), the C vacancy (3−), the O vacancy (2−), the O vacancy (−), the N vacancy (3−), the N vacancy (2−), the H vacancy (3−), the H vacancy (2−), the C₇NH₃O₄ vacancy (2−), the H₂O vacancy (2−), the H₂O vacancy (−), interstitial C (4−), interstitial C (3−), interstitial O (4−), interstitial O (3−), interstitial N (3−), interstitial N (2−), interstitial H (3−), interstitial H (2−), Sr on C (4−), Sr on C (3−), Sr on O (2−), Sr on O (−), Sr on N (3−), Sr on N (2−), Sr on H (3−), Sr on H (2−), C on O (4−), C on O (3−), C on N (3−), C on N (2−), O on Sr (4−), O on C (4−), O on C (3−), O on N (3−), O on N (2−), O on H (3−), O on H (2−), N on Sr (5−), N on Sr (4−), N on C (3−), N on C (2−), N on O (3−), N on O (2−), N on H (4−), N on H (3−), H on Sr (3−), H on Sr (2−), H on C (3−), H on C (2−), H on O (3−), H on O (2−), H on N (4−) and H on N (3−) are left out, since each doesn't hold that charge here, and gives electrons to the conduction band or to distant atoms. C on O (3+) is left out, since it gave no energy, so a limit may in truth lie deeper in the gap. Whether a defect holds a charge was tested only in PBEsol or r²SCAN, so a state that is left out might be held with the Fermi level between r²SCAN's band edge and HSE06's. A hole or an electron in a wide orbital that is made of a band's own states is taken to move with that band's edge from r²SCAN to HSE06. The formation energies above include that change, which is 1.34 eV for interstitial O (2+), 0.90 eV for Sr on N (−), 0.90 eV for Sr on H (−), 0.90 eV for C on O (2−), 0.90 eV for C on H (3−), 0.45 eV for C on H (2−, spin 1/2) and 0.90 eV for H on O (−)."]}, "run_times": {"this_property": ["Our DFT code, r²SCAN single point, 2 runs (44 atoms): 8 s (3×3×3 k-mesh) and 19 s (96 k-points) on 16 vCPUs (AMD EPYC).", "Our DFT code, r²SCAN single point with band energies, 3 runs (44 atoms, 3×3×3 k-mesh): from 11 s (bands at 15 k-points) to 22 s (bands at 124 k-points) on 16 vCPUs (AMD EPYC), summing to 50 s.", "Our DFT code, HSE06 single point with band energies (44 atoms, 12 k-points, bands at 5 k-points): 4.3 min on 16 vCPUs (Intel Xeon).", "Our DFT code, r²SCAN single point with band energies (44 atoms, 48 k-points, bands at 4 k-points): 18 s on 16 vCPUs (Intel Xeon).", "Our DFT code, r²SCAN DFPT Γ-point phonons, permittivity and Born charges with their ground state (44 atoms, 3×3×3 k-mesh, further k-points of its own for the field's response): 2.6 min on 16 vCPUs (Intel Xeon).", "pydefect, finite-size charge corrections, 591 runs: 1 to 4 s each on 4 vCPUs, summing to 21 min.", "Our DFT code, r²SCAN DFPT permittivity and Born charges with their ground state (44 atoms, 3×3×3 k-mesh, further k-points of its own for the field's response): 23 s on 16 vCPUs (Intel Xeon).", "Our DFT code, RPA@r²SCAN dielectric matrix at one q-point with its ground state (44 atoms, 1 k-point, 1,844 empty bands, 150 eV screening cutoff): 37 s on 16 vCPUs (Intel Xeon).", "Our DFT code, DD-RSH-CAM single point (44 atoms, 12 k-points): 1.7 min on 16 vCPUs (Intel Xeon).", "Our DFT code, DD-RSH-CAM's screened stand-in single point with band energies (44 atoms, 12 k-points, bands at 5 k-points): 7.4 min on 16 vCPUs (Intel Xeon).", "Its runs, timed or not, include those on the perfect crystal, and any on an element, but not those behind its hull of competing phases."]}}